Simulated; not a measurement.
{"formula": "Hf2InC", "space_group": "P6_3/mmc", "property": "the elastic constants, and the bulk, shear and Young's moduli, in a hybrid", "method": {"name": "small strains in a hybrid, starting from the crystal as relaxed in B3LYP", "program": "dft", "run_in": "B3LYP", "as_run": ["The DFT code strained the relaxed crystal in B3LYP. Its stresses are corrected for a coarse k-mesh by runs of r²SCAN. r²SCAN has next to no gap there, so a second coarse mesh checks that correction. With unscreened exchange a metal's shear constants may be further off."], "in_general": "The crystal is strained slightly along each independent direction, in the hybrid that relaxed it and its own magnetic order. Each cell's atoms are relaxed on a coarse k-mesh, and r²SCAN's change of stress on a fine one corrects for that, except in a magnetic or correlated insulator, or where a strain nearly closes r²SCAN's gap. The moduli are Hill's means at 0 K. The DFT code relaxes the crystal and each strained cell's atoms, and gives the stresses. Our own scripts combine them and fit the constants.", "caveats": ["Those differ slightly, which adds to the error of any difference between the runs, and can by itself fail a check."]}, "caution": "Some of these results are doubtful; see the notes after them.", "values": {"bulk_modulus_in_GPa": 131, "shear_modulus_in_GPa": 96, "Young's_modulus_in_GPa": 231}, "structure": {"cell": {"a": 3.353, "c": 14.887}, "sites": [["Hf", "4f", "1/3", "2/3", 0.5818], ["In", "2c", "1/3", "2/3", 0.25], ["C", "2a", 0, 0, 0]], "relaxed_in": "B3LYP", "starting_structure": "a calculated one from the Materials Project"}, "notes_on_the_results": {"notes": ["The DFT code strained the relaxed crystal in B3LYP. Its stresses are corrected for a coarse k-mesh by runs of r²SCAN. r²SCAN has next to no gap there, so a second coarse mesh checks that correction. With unscreened exchange a metal's shear constants may be further off.", "Elastic constants in GPa (atoms relaxed under strains of about 2%, x along a and y in the plane of a and b): C₁₁ = 280, C₁₂ = 60.0, C₁₃ = 61.6, C₃₃ = 250, C₄₄ = 82.0.", "A polycrystal, by Hill's mean: bulk modulus 131 GPa, shear modulus 95.8 GPa, Young's modulus 231 GPa, Poisson's ratio 0.21.", "With 128 k-points on the coarse mesh in place of 98, the bulk and shear moduli are 131 and 91.9 GPa, and single strains' stiffnesses move by up to 8%.", "Held at B3LYP's lattice and not its own, and with its atoms relaxed, r²SCAN gives a bulk modulus of 121 GPa and a shear modulus of 93.5 GPa."], "on_the_method": {"caveats": ["With 128 k-points on the coarse mesh in place of 98, the bulk and shear moduli are 131 and 91.9 GPa, and single strains' stiffnesses move by up to 8%."]}}, "run_times": {"this_calculation": ["r²SCAN relaxation in a fixed cell for the elastic constants, 5 runs (8 atoms, 2,000 k-points): from 28 s (4 steps) to 2.2 min (5 steps) on 16 vCPUs, summing to 5.7 min.", "B3LYP relaxation in a fixed cell for the elastic constants, 4 runs (8 atoms, 98 k-points, 3 steps): 52 s to 3.1 min each on 16 vCPUs (AMD EPYC), summing to 6.6 min.", "r²SCAN single point for the elastic constants, 8 runs (8 atoms): from 4 s (98 k-points) to 7 s (128 k-points) on 4 vCPUs (AMD EPYC), summing to 44 s.", "r²SCAN single point for the elastic constants, 2 runs (8 atoms, 2,000 k-points): 15 s each on 4 vCPUs (AMD EPYC).", "r²SCAN single point for the elastic constants, 2 runs (8 atoms, 2,000 k-points): 18 to 21 s each on 16 vCPUs (AMD EPYC).", "B3LYP single point for the elastic constants, 4 runs (8 atoms, 128 k-points): 28 s to 2.9 min each on 16 vCPUs, summing to 5.0 min.", "Together these used 4.9 vCPU-hours."]}}